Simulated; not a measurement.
{"formula": "C5H7Br3N2", "space_group": "P2_1/c", "property": "orbital make-up of the electronic states", "method": {"name": "r²SCAN+rVV10, with Löwdin's projections of the states", "program": "our DFT code", "known_error": "In our tests on 61 crystals, our DFT code and VASP agreed within 0.05 eV on a centre and 1 point on a share nine times in ten, but another choice of orbitals often changes a share by 10 to 60% of itself, and typically moves a centre by 0.1 eV, or by 0.3 for an early metal's d and 0.7 for a metal's p."}, "notes": ["Our DFT code projects the states on free atoms' orbitals, made orthogonal by Löwdin's method, and our own script averages over energy, so counts and shares are approximate.", "A shell's centre is the mean energy of the middle 80% of its filled states, over all its element's atoms, and its marks are the means around their 10% and 90% points. Its count includes its share of the bonds, so a formally empty shell has one too.", "Energies are from the valence-band top, and states are counted down to −12 eV. A shell may have gaps between its marks, so its centre is a mean and needn't be a level. Weight in a distant band can pull a mark far out, and the centre too.", "The shares of the highest filled and the lowest empty state are means over any states that are degenerate with them. Those within 0.3 eV can differ, since a flatter band nearby can outweigh that state.", "The rest of the states lies in shells that aren't named, such as most elements' outer s, or in no orbital, as between the atoms.", "These states are calculated without spin–orbit coupling, which would split Br 4p.", "The remaining notes are on the crystal's structure and ground state.", "In a crystal of molecules, the gap in r²SCAN+rVV10 was typically 35 to 45% narrower than by G₀W₀ in our tests."], "caution": "Some of these results are doubtful; see the notes after them.", "values": {"filled_shells": {"C 2p": {"electrons_per_atom": 2.7, "centre_eV": -5.52, "lower_mark_eV": -9.0, "upper_mark_eV": -1.7}, "H 1s": {"electrons_per_atom": 0.6, "centre_eV": -5.63, "lower_mark_eV": -9.3, "upper_mark_eV": -3.6}, "N 2p": {"electrons_per_atom": 3.2, "centre_eV": -6.56, "lower_mark_eV": -10.7, "upper_mark_eV": -2.1}, "Br 4p": {"electrons_per_atom": 5.2, "centre_eV": -1.88, "lower_mark_eV": -5.5, "upper_mark_eV": -0.3}}, "shares_within_0.3_eV_of_the_valence_band_top_percent": {"Br 4p": 70, "C 2p": 25, "N 2p": 2, "H 1s": 1, "the rest": 1}, "shares_within_0.3_eV_of_the_conduction_band_bottom_percent": {"C 2p": 43, "N 2p": 22, "Br 4p": 13, "H 1s": 8, "the rest": 14}, "shares_of_the_highest_filled_state_percent": {"Br 4p": 72, "C 2p": 24, "N 2p": 2, "H 1s": 1, "the rest": 1}, "shares_of_the_lowest_empty_state_percent": {"C 2p": 41, "N 2p": 22, "Br 4p": 13, "H 1s": 10, "the rest": 14}}, "structure": {"cell": {"a": 5.565, "b": 11.156, "c": 14.266, "beta": 103.9}, "sites": [["C", "4e", 0.0242, 0.1316, 0.4097], ["C", "4e", 0.057, 0.1523, 0.7805], ["C", "4e", 0.2411, 0.1891, 0.8677], ["C", "4e", 0.433, 0.2168, 0.5019], ["C", "4e", 0.4228, 0.689, 0.5116], ["H", "4e", 0.0077, 0.2273, 0.7307], ["H", "4e", 0.0414, 0.6224, 0.0245], ["H", "4e", 0.092, 0.0456, 0.3904], ["H", "4e", 0.1106, 0.6181, 0.7014], ["H", "4e", 0.1269, 0.662, 0.1489], ["H", "4e", 0.1345, 0.0802, 0.7456], ["H", "4e", 0.4874, 0.558, 0.6278], ["N", "4e", 0.2245, 0.2184, 0.4258], ["N", "4e", 0.4542, 0.1325, 0.9051], ["Br", "4e", 0.1186, 0.638, 0.437], ["Br", "4e", 0.4135, 0.0859, 0.222], ["Br", "4e", 0.4799, 0.1057, 0.6018]], "relaxed_in": "r²SCAN+rVV10", "starting_structure": "a measured one from the Crystallography Open Database"}, "ground_state": {"method": "r²SCAN+rVV10", "program": "our DFT code", "energy_above_hull_meV_per_atom": 252, "magnetic_order": "none"}, "notes_on_the_results": {"notes": ["What a shell has below the lowest energy that is counted, as in the 2s bands of N, O and F, is left out, so its count can be short. That limit may run through a band here, so the marks and centres of N 2p may depend on it."]}, "run_times": {"this_property": ["Our DFT code, r²SCAN+rVV10 single point with density of states (68 atoms, 45 k-points, 200-point k-mesh for the density of states): 1.8 min on 16 vCPUs (AMD EPYC)."]}}